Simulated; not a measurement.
{"material": "amorphous Si₂N₂O", "defect": "interstitial Ag", "method": "These results are calculated by density functional theory, in the hybrid HSE06 unless a key names another functional. The film is modelled by 6 periodic cells, with no surface, which were chosen from 32 for a low energy, a wide gap and few dangling bonds. First the learned potential PET-MAD-S 1.6 quenched 1 from the melt at about 60 K/ps, with springs to keep hot anions from pairing; learned NEP potentials quenched 5 from the melt at about 4 K/ps and a chosen density, with springs against gas molecules, and the learned PET-MAD-S 1.6 annealed those. r²SCAN then aged each by keeping whichever of over 100 local disturbances lowered it, and r²SCAN+rVV10 relaxed it to zero stress. Plain r²SCAN then relaxed its atoms once more. Each site is a random hollow of a cell. The film only relaxes about the defect, and isn't melted or annealed with it, so an impurity that was there during growth may be bonded otherwise. The search can move the defect by a bond or more, and to another place at each charge. Our plane-wave PAW DFT code relaxed each charge at fixed volume and spin, first in r²SCAN (500 eV) from distorted starts and from the neighbouring charges' structures, and then in HSE06 (450 eV) from the best of those, at the k-point (¼, ¼, ¼), with Γ too for the band edges. Spin–orbit coupling and zero-point motion are left out. Charged cells have Kumagai and Oba's correction, and vertical levels that of Gake et al., both in our own code, with the film's dielectric constants from perturbation theory in r²SCAN, at Γ in one to three of its cells.", "known_error": "In our tests, mostly on vacancies, H and main-group guests in oxides and nitrides, a site's thermodynamic level in HSE06 moved by 0.05 eV in VASP at the same structures (root mean square), by 0.2 in a cell four times as large, and by 0.2 with 60% more starts, which moved a mean of six sites by 0.1. Most hardly moved, and a few by 1 eV or more. Those starts moved HSE06's vertical levels by 0.4 eV, and formation energies in both HSE06 and r²SCAN by 0.2, apart from two sites in Si₃N₄. Where we compared them, HSE06's gaps of such cells lay from about 1.5 eV under measured ones (SiO₂ and AlN) to about 1 over (Nb₂O₅), so whether a level near an edge is in a real film's gap isn't settled.", "check_against_measurements": "We found no measured level of an identified defect in an amorphous nitride. In HSE06, eleven vertical levels in amorphous oxides were 0.9 eV from measured absorption, photoemission and detrapping energies (root mean square), which misses our bar of 0.6, though an absorption also has the attraction that these leave out. The error in a change was 1.2 eV, against 2.1 for predicting none. HSE06's thermodynamic levels in two silicate glasses failed against redox potentials in melts: under 80% of pairs were in order, and changes were worse than predicting none. A melt compensates each charge and these cells don't, and the errors follow the defect's charge, by about 1 eV for each unit.", "warnings": [], "definitions": "A level is the Fermi level at which two relaxed charges are equal in energy, whatever barrier lies between them. A vertical level keeps the atoms of its first charge, and has no attraction between electron and hole. Each method's edges are its own highest filled and lowest empty levels of the same cell with nothing added. They can be tail states, and they and the film's own traps can lie on the miscoordinated atoms that a fast quench leaves. U is the level at which a charge gains an electron less that at which it loses one. It is given only at sites where every carrier is on or beside the defect, and the spin on the Ag changes in both steps with no bond between anions made or broken, so its mean needn't be the difference of the mean levels. A carrier counts as spread if under about half of it lies in a sphere of 15 atoms' volume. So small a cell can't hold a shallow, hydrogen-like state. A state with no unpaired electron is spin-restricted. Each method has its own state of each charge, which is the lowest that it found, except that one with a spread carrier has to be 0.7 eV lower to count, and one with a carrier trapped elsewhere 0.5 eV. Charges that weren't tried can be lower, as the film itself can trap further carriers. A bond is any contact within 0.45 Å of the covalent radii's sum that no third atom bridges at over 80°. Formation energies have the Fermi level at the method's own valence edge, and exchange atoms with fcc Ag. They leave out what the glass itself gained, where undoing the defect shows a gain. If the Ag held all the change, its formal valence would be the charge.", "charges_tried": ["+2", "+1", "0", "−1"], "charges_left_out_as_too_large_for_the_cell": ["+3"], "sites": 6, "levels": [{"charges": "+2/+1", "above_valence_edge_in_hse06_ev": {"mean": -0.09, "standard_deviation": 0.44, "sites": 6}, "below_conduction_edge_in_hse06_ev": {"mean": 4.78, "standard_deviation": 0.45, "sites": 6}, "above_valence_edge_by_site_in_hse06_ev": [-0.06, -0.18, -0.6, -0.17, -0.27, 0.71], "above_valence_edge_where_all_carriers_are_on_or_beside_the_defect_in_hse06_ev": {"mean": -0.6, "sites": 1}, "above_valence_edge_in_r2scan_ev": {"mean": -0.61, "standard_deviation": 0.43, "sites": 6}, "notes_on_hse06": ["At 5 of the 6 sites it lies below the valence edge, so charge +2 is at best metastable.", "At 5 of the 6 sites a carrier lies mainly on the film's atoms beyond the defect's first neighbours at charge +2, in a trap that the film has anyway or that the defect made.", "At 1 of the 6 sites the spin changes on the atoms beside the Ag, and hardly on the Ag itself."]}, {"charges": "+1/0", "above_valence_edge_in_hse06_ev": {"mean": 3.04, "standard_deviation": 0.45, "sites": 6}, "below_conduction_edge_in_hse06_ev": {"mean": 1.64, "standard_deviation": 0.34, "sites": 6}, "above_valence_edge_by_site_in_hse06_ev": [3.37, 2.49, 2.66, 3.7, 3.05, 3.0], "above_valence_edge_where_all_carriers_are_on_or_beside_the_defect_in_hse06_ev": {"mean": 2.89, "standard_deviation": 0.4, "sites": 4}, "above_valence_edge_in_r2scan_ev": {"mean": 2.32, "standard_deviation": 0.44, "sites": 6}, "notes_on_hse06": ["At 2 of the 6 sites a carrier lies mainly on the film's atoms beyond the defect's first neighbours at charge 0, in a trap that the film has anyway or that the defect made."]}, {"charges": "0/−1", "above_valence_edge_in_hse06_ev": {"mean": 3.03, "standard_deviation": 0.72, "sites": 6}, "below_conduction_edge_in_hse06_ev": {"mean": 1.65, "standard_deviation": 0.55, "sites": 6}, "above_valence_edge_by_site_in_hse06_ev": [3.45, 3.32, 1.67, 2.81, 3.5, 3.46], "above_valence_edge_where_all_carriers_are_on_or_beside_the_defect_in_hse06_ev": {"mean": 2.98, "standard_deviation": 0.88, "sites": 4}, "above_valence_edge_in_r2scan_ev": {"mean": 2.39, "standard_deviation": 0.71, "sites": 6}, "notes_on_hse06": ["At 1 of the 6 sites a carrier lies mainly on the film's atoms beyond the defect's first neighbours at charge 0, in a trap that the film has anyway or that the defect made.", "At 1 of the 6 sites a carrier lies mainly on the film's atoms beyond the defect's first neighbours at charge 0 and −1, in a trap that the film has anyway or that the defect made."]}, {"charges": "+1/−1", "above_valence_edge_in_hse06_ev": {"mean": 3.04, "standard_deviation": 0.46, "sites": 6}, "below_conduction_edge_in_hse06_ev": {"mean": 1.65, "standard_deviation": 0.25, "sites": 6}, "above_valence_edge_by_site_in_hse06_ev": [3.41, 2.9, 2.16, 3.25, 3.28, 3.23], "above_valence_edge_where_all_carriers_are_on_or_beside_the_defect_in_hse06_ev": {"mean": 3.0, "standard_deviation": 0.51, "sites": 5}, "above_valence_edge_in_r2scan_ev": {"mean": 2.35, "standard_deviation": 0.47, "sites": 6}, "notes_on_hse06": ["At 1 of the 6 sites a carrier lies mainly on the film's atoms beyond the defect's first neighbours at charge −1, in a trap that the film has anyway or that the defect made."]}], "vertical_levels": [{"from_charge": "+2", "to_charge": "+1", "above_valence_edge_in_hse06_ev": {"mean": 0.41, "sites": 1}, "below_conduction_edge_in_hse06_ev": {"mean": 3.83, "sites": 1}, "above_valence_edge_by_site_in_hse06_ev": [null, null, 0.41, null, null, null], "notes_on_hse06": ["At 5 of the 6 sites there is no value, as a carrier lay away from the defect, the orbital nearest the gap wasn't the defect's, the changed state wasn't found on it, or a calculation failed. The mean leaves such sites out."]}, {"from_charge": "+1", "to_charge": "+2", "above_valence_edge_in_hse06_ev": {"mean": -1.54, "sites": 1}, "below_conduction_edge_in_hse06_ev": {"mean": 5.78, "sites": 1}, "above_valence_edge_by_site_in_hse06_ev": [null, null, -1.54, null, null, null], "notes_on_hse06": ["At 5 of the 6 sites there is no value, as a carrier lay away from the defect, the orbital nearest the gap wasn't the defect's, the changed state wasn't found on it, or a calculation failed. The mean leaves such sites out.", "At 1 of the 6 sites it lies within the valence band."]}, {"from_charge": "+1", "to_charge": "0", "above_valence_edge_in_hse06_ev": {"mean": 3.73, "standard_deviation": 0.34, "sites": 3}, "below_conduction_edge_in_hse06_ev": {"mean": 0.79, "standard_deviation": 0.28, "sites": 3}, "above_valence_edge_by_site_in_hse06_ev": [null, 3.52, 3.55, null, 4.13, null], "notes_on_hse06": ["At 3 of the 6 sites there is no value, as a carrier lay away from the defect, the orbital nearest the gap wasn't the defect's, the changed state wasn't found on it, or a calculation failed. The mean leaves such sites out."]}, {"from_charge": "0", "to_charge": "+1", "above_valence_edge_in_hse06_ev": {"mean": 1.37, "standard_deviation": 0.74, "sites": 4}, "below_conduction_edge_in_hse06_ev": {"mean": 3.31, "standard_deviation": 0.42, "sites": 4}, "above_valence_edge_by_site_in_hse06_ev": [1.98, 1.5, 0.3, null, 1.7, null], "notes_on_hse06": ["At 2 of the 6 sites there is no value, as a carrier lay away from the defect, the orbital nearest the gap wasn't the defect's, the changed state wasn't found on it, or a calculation failed. The mean leaves such sites out."]}, {"from_charge": "0", "to_charge": "−1", "above_valence_edge_in_hse06_ev": {"mean": 4.19, "standard_deviation": 0.72, "sites": 4}, "below_conduction_edge_in_hse06_ev": {"mean": 0.49, "standard_deviation": 0.4, "sites": 4}, "above_valence_edge_by_site_in_hse06_ev": [4.8, 4.22, 3.17, null, 4.57, null], "notes_on_hse06": ["At 2 of the 6 sites there is no value, as a carrier lay away from the defect, the orbital nearest the gap wasn't the defect's, the changed state wasn't found on it, or a calculation failed. The mean leaves such sites out."]}, {"from_charge": "−1", "to_charge": "0", "above_valence_edge_in_hse06_ev": {"mean": 1.32, "standard_deviation": 0.85, "sites": 5}, "below_conduction_edge_in_hse06_ev": {"mean": 3.38, "standard_deviation": 0.76, "sites": 5}, "above_valence_edge_by_site_in_hse06_ev": [2.04, 2.43, 0.58, 0.67, 0.87, null], "notes_on_hse06": ["At 1 of the 6 sites there is no value, as a carrier lay away from the defect, the orbital nearest the gap wasn't the defect's, the changed state wasn't found on it, or a calculation failed. The mean leaves such sites out."]}], "u_by_charge_in_hse06_ev": {"0": {"mean": 0.09, "standard_deviation": 0.79, "sites": 4}}, "states_in_hse06": [{"charge": "+2", "sites_by_where_its_carriers_lie": {"some trapped elsewhere in the film": 5, "on or beside the defect": 1}, "sites_where_it_is_the_lowest_of_the_charges_tried_somewhere_in_the_gap": 1, "sites_by_unpaired_electrons": {"1": 6}, "sites_by_element_with_most_spin": {"N": 6}, "the_guests_spin_and_bonds_are_of": "the 1 of these sites with no carrier elsewhere", "spin_on_the_added_Ag_where_the_state_has_unpaired_electrons": {"mean": 0.01, "sites": 1}, "bonds_of_the_added_Ag": {"N": {"mean_number": 3.0, "mean_length_angstrom": 2.46}}, "formation_energy_in_r2scan_ev": {"mean": 0.87, "standard_deviation": 0.66, "sites": 6}}, {"charge": "+1", "sites_by_where_its_carriers_lie": {"on or beside the defect": 6}, "sites_where_it_is_the_lowest_of_the_charges_tried_somewhere_in_the_gap": 6, "sites_by_unpaired_electrons": {"0": 6}, "bonds_of_the_added_Ag": {"N": {"mean_number": 1.8, "mean_length_angstrom": 2.34}, "O": {"mean_number": 0.8, "mean_length_angstrom": 2.41}, "Si": {"mean_number": 0.5, "mean_length_angstrom": 2.74}}, "formation_energy_in_r2scan_ev": {"mean": 0.26, "standard_deviation": 0.28, "sites": 6}}, {"charge": "0", "sites_by_where_its_carriers_lie": {"on or beside the defect": 4, "some trapped elsewhere in the film": 2}, "sites_where_it_is_the_lowest_of_the_charges_tried_somewhere_in_the_gap": 4, "sites_by_unpaired_electrons": {"1": 6}, "sites_by_element_with_most_spin": {"Si": 5, "Ag": 1}, "the_guests_spin_and_bonds_are_of": "the 4 of these sites with no carrier elsewhere", "spin_on_the_added_Ag_where_the_state_has_unpaired_electrons": {"mean": 0.35, "standard_deviation": 0.21, "sites": 4}, "bonds_of_the_added_Ag": {"N": {"mean_number": 1.8, "mean_length_angstrom": 2.39}, "Si": {"mean_number": 1.0, "mean_length_angstrom": 2.53}, "O": {"mean_number": 0.2, "mean_length_angstrom": 2.36}}, "formation_energy_in_r2scan_ev": {"mean": 2.57, "standard_deviation": 0.39, "sites": 6}}, {"charge": "−1", "sites_by_where_its_carriers_lie": {"on or beside the defect": 5, "some trapped elsewhere in the film": 1}, "sites_where_it_is_the_lowest_of_the_charges_tried_somewhere_in_the_gap": 6, "sites_by_unpaired_electrons": {"0": 6}, "the_guests_spin_and_bonds_are_of": "the 5 of these sites with no carrier elsewhere", "bonds_of_the_added_Ag": {"Si": {"mean_number": 1.2, "mean_length_angstrom": 2.53}, "N": {"mean_number": 1.0, "mean_length_angstrom": 2.3}, "O": {"mean_number": 0.4, "mean_length_angstrom": 2.26}}, "formation_energy_in_r2scan_ev": {"mean": 4.96, "standard_deviation": 0.78, "sites": 6}}], "film": {"cells": 6, "atoms_in_a_cell": {"N": 44, "O": 22, "Si": 44}, "atoms_of_all_its_cells_by_number_of_bonds_in_r2scan": {"N": {"2": 3, "3": 257, "4": 4}, "O": {"2": 128, "3": 4}, "Si": {"4": 259, "5": 5}}, "density_in_r2scan_rvv10_g_per_cm3": 2.84, "static_dielectric_constant_in_r2scan": 6.31, "electronic_dielectric_constant_in_r2scan": 3.33, "gap_in_hse06_ev": 4.68, "gap_in_r2scan_ev": 3.73, "cells_found_to_trap_one_hole_stably_with_nothing_added_in_hse06": "6 of 6", "level_of_that_hole_above_valence_edge_in_hse06_ev": {"mean": 0.44, "standard_deviation": 0.3, "sites": 6}, "cells_found_to_trap_one_electron_stably_with_nothing_added_in_hse06": "6 of 6", "level_of_that_electron_above_valence_edge_in_hse06_ev": {"mean": 3.75, "standard_deviation": 0.5, "sites": 6}}, "run_times": ["a batch of r²SCAN relaxations in our DFT code, 102 runs (110 to 111 atoms): 11 to 938 s each on 16 vCPUs (AMD EPYC, Intel Xeon).", "a batch of r²SCAN single points in our DFT code, 6 runs (110 atoms): 8 to 13 s each on 16 vCPUs (AMD EPYC).", "a batch of HSE06 relaxations in our DFT code, 36 runs (110 to 111 atoms): 42 to 702 s each on 16 vCPUs (AMD EPYC).", "a batch of HSE06 single points in our DFT code, 11 runs (110 to 111 atoms): 23 to 562 s each on 16 vCPUs (AMD EPYC)."]}